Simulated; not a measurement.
{"formula": "Y2Ni3ZnGa4", "space_group": "P-4m2", "property": "orbital make-up of the electronic states", "method": {"name": "r²SCAN, with Löwdin's projections of the states", "program": "our DFT code", "known_error": "In our tests on 61 crystals, our DFT code and VASP agreed within 0.05 eV on a centre and 1 point on a share nine times in ten, but another choice of orbitals often changes a share by 10 to 60% of itself, and typically moves a centre by 0.1 eV, or by 0.3 for an early metal's d and 0.7 for a metal's p."}, "notes": ["Our DFT code projects the states on free atoms' orbitals, made orthogonal by Löwdin's method, and our own script averages over energy, so counts and shares are approximate.", "A shell's centre is the mean energy of the middle 80% of its filled states, over all its element's atoms, and its marks are the means around their 10% and 90% points. Its count includes its share of the bonds, so a formally empty shell has one too.", "In our tests against measurement (in arXiv:1505.05245 and arXiv:2007.11150), r²SCAN put the d states of Zn and Cd 1.6 to 3.2 eV too high.", "Energies are from the Fermi level, and states are counted down to −12 eV, or −17 for Y 4d, Zn 3d, Ga 4s and Ga 4p. A shell may have gaps between its marks, so its centre is a mean and needn't be a level. Weight in a distant band can pull a mark far out, and the centre too.", "Densities of states are of both spins, and are converged to about 5%, except beside narrow peaks and in dips. Those at the Fermi level are averaged over about 0.1 eV, so beside a steep edge they take in its tail.", "The rest of the states lies in shells that aren't named, such as most elements' outer s, or in no orbital, as between the atoms. Most metals' empty p shells aren't projected on, so their neighbours' counts and shares take in part of that weight.", "The d shell of Y is wide enough to take in part of the neighbours' states, so its weight in the filled states and at the Fermi level can be too high."], "structure": {"cell": {"a": 4.038, "c": 10.083}, "sites": [["Y", "2g", 0, 0.5, 0.257], ["Ni", "1a", 0, 0, 0], ["Ni", "2g", 0, 0.5, 0.6281], ["Zn", "1b", 0.5, 0.5, 0], ["Ga", "1c", 0.5, 0.5, 0.5], ["Ga", "1d", 0, 0, 0.5], ["Ga", "2g", 0, 0.5, 0.8595]], "relaxed_in": "r²SCAN", "starting_structure": "a calculated one from the Alexandria database"}, "values": {"filled_shells": {"Y 4d": {"electrons_per_atom": 2.1, "centre_eV": -2.41, "lower_mark_eV": -6.9, "upper_mark_eV": -0.2}, "Ni 3d": {"electrons_per_atom": 8.9, "centre_eV": -1.8, "lower_mark_eV": -2.9, "upper_mark_eV": -0.8}, "Zn 3d": {"electrons_per_atom": 9.9, "centre_eV": -7.53, "lower_mark_eV": -8.0, "upper_mark_eV": -7.0}, "Ga 4s": {"electrons_per_atom": 1.2, "centre_eV": -6.75, "lower_mark_eV": -9.1, "upper_mark_eV": -2.7}, "Ga 4p": {"electrons_per_atom": 2.5, "centre_eV": -2.86, "lower_mark_eV": -6.8, "upper_mark_eV": -0.5}}, "states_at_the_fermi_level_per_eV_per_atom": 0.58, "mean_states_per_eV_per_atom_in_ranges_from_the_fermi_level": {"−1.5 to 0 eV": 0.83, "−0.3 to 0 eV": 0.71, "0 to 0.3 eV": 0.5, "0 to 1.5 eV": 0.39}, "shares_at_the_fermi_level_percent": {"Ga 4p": 33, "Ni 3d": 31, "Y 4d": 27, "Ga 4s": 2, "the rest": 6}, "states_at_the_fermi_level_per_eV_per_atom_of_its_element": {"Y 4d": 0.78, "Ni 3d": 0.6, "Zn 3d": 0.018, "Ga 4s": 0.03, "Ga 4p": 0.48}}, "ground_state": {"method": "r²SCAN", "program": "our DFT code", "energy_above_hull_meV_per_atom": 36, "magnetic_order": "none"}, "notes_on_the_results": {"notes": ["Within 1.5 eV of the Fermi level the density of states, per eV and atom and averaged over about 0.1 eV, is highest (1.89) at the lower end of that range. Within 1.5 eV of the Fermi level it is lowest (0.31) at the upper end of that range."]}, "run_times": {"this_property": ["Our DFT code, r²SCAN single point with density of states (10 atoms, 324 k-points, 1,792-point k-mesh for the density of states): 33 s on 16 vCPUs (AMD EPYC)."]}}